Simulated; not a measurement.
{"formula": "La6Pt3Te", "space_group": "P2_1/m", "property": "Bader charges", "method": {"name": "r²SCAN, with Bader's analysis of the density", "program": "our DFT code", "known_error": "In our tests on over 100 crystals, our DFT code's and VASP's mean charges of an element differed by 0.01 e in the median, and by about 0.3 e at most, in perchlorates, where our DFT code's match a calculation with all the electrons."}, "notes": ["Sites are numbered by element in the order of the structure's list, and are given only where an element's atoms differ by 0.05 e or more.", "A Bader charge is not an oxidation state: in a salt it's usually smaller, and in an alloy it also counts how the atoms share the space.", "Our own script averages the atoms' charges, and gives any maximum of the density on a bond between two like atoms of a non-metal or metalloid to those atoms.", "Electrons between the atoms, as in an electride, count as an atom's unless the density has a maximum there.", "The values leave out spin–orbit coupling."], "values": {"mean_charges_e": {"La": 1.3, "Pt": -2.12, "Te": -1.42}, "charges_of_unlike_sites_e": {"La1": 1.3, "La2": 1.37, "La3": 1.34, "La4": 1.47, "La5": 1.0, "La6": 1.29, "Pt1": -2.11, "Pt2": -2.18, "Pt3": -2.06}, "mean_basin_volumes_Å3": {"La": 27.2, "Pt": 37.3, "Te": 45.0}}, "structure": {"cell": {"a": 12.337, "b": 4.275, "c": 12.964, "beta": 110.58}, "sites": [["La", "2e", 0.0386, 0.25, 0.3858], ["La", "2e", 0.0841, 0.25, 0.923], ["La", "2e", 0.2591, 0.25, 0.6979], ["La", "2e", 0.4344, 0.25, 0.1224], ["La", "2e", 0.5756, 0.25, 0.4407], ["La", "2e", 0.7604, 0.25, 0.7294], ["Pt", "2e", 0.0873, 0.25, 0.1591], ["Pt", "2e", 0.5071, 0.25, 0.7147], ["Pt", "2e", 0.8287, 0.25, 0.4725], ["Te", "2e", 0.6959, 0.25, 0.0855]], "relaxed_in": "r²SCAN", "starting_structure": "a calculated one from the Alexandria database"}, "ground_state": {"method": "r²SCAN", "program": "our DFT code", "energy_above_hull_meV_per_atom": 49, "magnetic_order": "none"}, "run_times": {"this_property": ["Our DFT code, r²SCAN single point with Bader charges (20 atoms, 144 k-points): 72 s on 16 vCPUs (Intel Xeon)."]}}